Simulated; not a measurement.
{"formula": "RbAgCrTe3", "space_group": "P2_1/m", "property": "band gap", "method": {"name": "HSE06, without phonons or spin–orbit coupling", "program": "dft", "known_error": "In our tests HSE06 left no gap in two magnets that are measured to have one of about 1 eV or more."}, "notes": ["The calculation keeps the crystal's symmetry, so it could miss a gap that needs orbitals or charges to order, or atoms to pair.", "The remaining notes are on the crystal's structure and ground state.", "r²SCAN+rVV10 can give a metal moments that are too large, or that the real one lacks, and can choose the wrong order."], "caution": "The crystal's structure or ground state is in some doubt; see the notes after the results.", "values": {"band_gap_eV": 0.0}, "structure": {"cell": {"a": 9.012, "b": 4.042, "c": 10.668, "beta": 112.99}, "sites": [["Rb", "2e", 0.2344, 0.25, 0.2768], ["Ag", "2e", 0.0617, 0.25, 0.6021], ["Cr", "2e", 0.6736, 0.25, 0.1479], ["Te", "2e", 0.1305, 0.25, 0.8771], ["Te", "2e", 0.5409, 0.25, 0.8695], ["Te", "2e", 0.7301, 0.25, 0.4225]], "relaxed_in": "r²SCAN+rVV10", "starting_structure": "a calculated one from the Alexandria database"}, "ground_state": {"method": "r²SCAN+rVV10", "program": "dft", "energy_above_hull_meV_per_atom": 34, "band_gap_eV": 0.0, "band_gap_with_spin_orbit_eV": 0.0, "magnetic_order": "ferromagnetic", "kind_of_order_is_decided_in_this_method": false}, "notes_on_the_results": {"notes": ["Neither spin has a gap at the Fermi level in HSE06.", "The remaining notes are on the crystal's structure and ground state.", "The magnetic order is undecided, since the lowest states are too close to rank with confidence."]}, "run_times": {"this_property": ["HSE06 single point with band energies (12 atoms, 48 k-points, bands at 12 k-points, spin-polarised): 2.4 min on 16 vCPUs (Intel Xeon).", "HSE06 single point with band energies (12 atoms, 48 k-points, bands at 12 k-points, spin-polarised): 1.8 min on 32 vCPUs (Intel Xeon).", "PBEsol+U single point, 6 runs (12 atoms, 12 k-points, spin-polarised): 10 to 18 s each on 4 vCPUs (Intel Xeon), summing to 82 s.", "PBEsol+U search for the lowest filling of the orbitals (12 atoms, 12 k-points, spin-polarised, light settings): 15 s on 4 vCPUs (Intel Xeon).", "Together these used 1.7 vCPU-hours."]}}